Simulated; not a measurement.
{"formula": "ZnTe", "crystal": "ZnTe", "space_group": "F-43m", "property": "how much a point defect lowers the lattice thermal conductivity", "of": {"defect": "Sb on Zn's site", "site": "4a (0, 0, 0)", "charge": 1, "unpaired_electrons": 0, "guest's_distance_from_that_site_in_r²SCAN_Å": 0.0, "masses_amu": {"Sb": 121.8, "Zn": 65.4}, "1e20_per_cm3_as_percent_of_the_atoms": 0.29}, "series": ["Defects on Zn's site in ZnTe, at a charge of +1, as scatterers of heat", "Sb on Zn's site in ZnTe, at each charge, as a scatterer of heat", "Sb on Zn's site in different crystals, at a charge of +1, as a scatterer of heat"], "method": {"programs": "VASP 6.6.1 for the forces, phono3py 4.13 for three-phonon scattering and the Boltzmann equation, FourPhonon 1.3 for four-phonon scattering, and our own scripts for the sum over the three lowest branches, isotope scattering (by Tamura's formula), relaxations, force constants and T-matrix", "steps": ["The defect's spin and starting structure were taken from a separate search of ours in VASP, among several structures. By that search's energies in r²SCAN+rVV10, set against HSE06's band edges, this is its stable charge for Fermi levels from 0.1 to 1.31 eV above the valence-band top, in a gap of 2.32 eV.", "It was relaxed in r²SCAN in supercells of 64 and 216 sites, and from r²SCAN's structure in HSE06 and in PBEsol in 64, each at that method's own lattice constants, in a uniform background charge. Since one k-point can distort a defect in the small supercell, r²SCAN relaxed it there with 4 symmetric ones, and the force that one alone then leaves was taken out of the other two methods' relaxations. Its distances and stretching constants are given for the large supercell in r²SCAN, and for the small one in the other two.", "In each of those, force constants were calculated for the guest and its first neighbours, and for any far-moved or spin-bearing atoms and their neighbours, by moves of ±0.02 Å, with symmetry used for equivalent atoms. In r²SCAN's small supercell that was done for the nearest 17 atoms, out to about the second neighbours, and every method takes the outer ones' part from there. HSE06 and PBEsol take the change from the small supercell to the large one from r²SCAN. Further out, to about 12 Å, the change in the force constants comes from the defect's strain and the pure crystal's third-order constants.", "Each phonon's rate of scattering is the T-matrix's, which holds to all orders for one defect in an endless crystal (after Mingo and others, 2010). It's averaged over the defect's orientations, multiplied by the concentration, and added to the phonon's other rates. A rate that is given for a frequency is a weighted mean over the phonons within about 12% of it, each scaled to it as the fourth power (or within about 20% and as the square, for the pure crystal's). So near a sharp resonance it can be far from the rate at that very frequency. Mass and bonds interfere, so their separate parts don't add up to the whole. A resonance here is a frequency at which one scattering channel's phase shift rises through an odd multiple of π/2, where that channel scatters as strongly as it can. It may be sharp or very broad, and is counted only if the shift goes on by at least 0.1π before it falls back. The shifts are found with the crystal's spectrum smoothed over about 0.2% of its highest frequency, so a resonance that needs a sharper feature of that spectrum, such as a flat band's edge, isn't counted. In 200 tests on coarser grids of frequencies and wavevectors, 96% gave the same result within 3%. In the others the lowest resonance moved by up to 60%, or was found on only one grid.", "The pure crystal was relaxed in each method, at 0 K and with no thermal expansion. HSE06's was relaxed in r²SCAN with the hybrid's change in the forces and stress added, as found in a supercell of 64 atoms.", "Its harmonic force constants come from moving each atom by ±0.02 Å, in r²SCAN in a supercell of 216 atoms. HSE06's and PBEsol's are those, plus the method's own difference from r²SCAN in 64 atoms. Each supercell has one k-point, away from Γ, and a cutoff of 420 eV. The dipoles' long-range part has VASP's Born charges in PBEsol, and the electronic permittivity in r²SCAN from our DFT code. It's multiplied by 1.06 in HSE06 and 0.84 in PBEsol, as fitted to their distant force constants.", "Its third- and fourth-order constants were fitted to the forces in small, randomly shaken supercells, in r²SCAN and in PBEsol. HSE06 has no fit of its own. It takes r²SCAN's, with the third order multiplied by 0.99, the ratio of the two methods' cubic forces in one shaken supercell.", "The conductivity is the lattice's alone, with three-phonon, four-phonon and natural isotope scattering, and is a mean over directions unless one is named. Relaxation times were summed over a mesh of 29,791 wavevectors, except in the three lowest branches, which our own script summed over 6,000 distinct ones that crowd towards Γ. There the three- and four-phonon rates are interpolated, with the three-phonon ones near Γ calculated on meshes two and four times as fine. For longer waves than were calculated, both are taken to fall as the square of the frequency. What the full solution of the Boltzmann equation adds to the relaxation times' result was taken from a mesh of 9,261 wavevectors, and the tunnelling between branches was added."], "known_error": "This method missed our pass mark against measurements at 300 K. For 11 impurities that give few free carriers, r²SCAN's added thermal resistivity is typically off by a factor of 1.6, either way, where the mark was 1.5. The worst three are off by 2.5 to 3, and the conductivity itself typically by 22%. Of 21 pairs of their samples that differ clearly, 15 are in the right order. A twelfth impurity gave no result. It's much worse for dopants that give free carriers. For five in Si, 3C-SiC and GaN, the measured added resistivity is typically four times r²SCAN's, and can be far more, probably because the carriers' own scattering is left out. So these values aren't those of a crystal with that many free carriers. The change in the force constants is cut off beyond the nearest atoms, in every method alike. Against r²SCAN's own forces for a frozen sound wave, on ten dopants, that put the bonds' part of the scattering off by about 10% in the middle of the acoustic band, and by a typical factor of 1.5 (2.7 at worst) at the lowest frequencies tested, either way. Against published calculations of 12 defects, r²SCAN's added resistivity is within 40% for nine. For three shallow dopants it's about two to four times smaller than theirs, which we haven't explained."}, "results": {"r²SCAN": {"mean_conductivity_at_300_K_without_free_carriers_W_per_m_K": {"pure": 18.3, "1e17 per cm³": 18.1, "1e18 per cm³": 16.7, "1e19 per cm³": 12.7, "1e20 per cm³": 7.53, "1e21 per cm³": 3.09}, "defects_per_cm3_that_lower_it_by": {"a tenth": 1.3e+18, "half": 5e+19}, "with_1e20_defects_per_cm3": {"fall_at_300_K_percent": 59, "added_thermal_resistivity_at_300_K_m_K_per_kW": 78, "conductivity_at_300_K_with_part_of_the_scattering_W_per_m_K": {"the change of mass alone": 16.4, "the change of the bonds alone": 7.73}, "other_conductivities_W_per_m_K": {"at 200 K": {"pure": 29.7, "with_defects": 10.3}, "at 400 K": {"pure": 12.8, "with_defects": 5.94}, "at 600 K": {"pure": 7.64, "with_defects": 4.15}, "with boundaries that limit free paths to 20 nm, at 300 K": {"pure": 3.06, "with_defects": 2.3}, "with boundaries that limit free paths to 100 nm, at 300 K": {"pure": 6.65, "with_defects": 4.0}, "with boundaries that limit free paths to 1000 nm, at 300 K": {"pure": 13.0, "with_defects": 5.84}}, "below_which_half_of_the_heat_is_carried_by_relaxation_times_at_300_K": {"frequency_THz": {"pure": 1.0}, "free_path_nm": {"pure": 380}}, "mean_scattering_rates_of_phonons_at_300_K_per_ns": {"0.5 THz": {"by_the_defects": 1.6, "by_their_mass_alone": 0.02, "by_their_bonds_alone": 1.5, "in_the_pure_crystal": 3.7}, "1 THz": {"by_the_defects": 210, "by_their_mass_alone": 0.79, "by_their_bonds_alone": 170, "in_the_pure_crystal": 6.8}, "1.5 THz": {"by_the_defects": 66, "by_their_mass_alone": 14, "by_their_bonds_alone": 64, "in_the_pure_crystal": 49}, "2 THz": {"by_the_defects": 39, "by_their_mass_alone": 9.1, "by_their_bonds_alone": 37, "in_the_pure_crystal": 67}}}, "lowest_resonance": {"frequency_THz": 1.0}, "the_guest's_neighbours": [{"to": "4 Te", "distance_Å": 2.96, "stretching_constant_eV_per_Å2": 3.6}], "Zn's_neighbours_in_the_pure_crystal": [{"to": "4 Te", "distance_Å": 2.65, "stretching_constant_eV_per_Å2": 3.4}], "principal_stiffnesses_against_moving_that_atom_alone_eV_per_Å2": {"Sb": [6.5, 6.5, 6.5], "Zn in the pure crystal": [5.2, 5.2, 5.2]}}, "HSE06": {"mean_conductivity_at_300_K_without_free_carriers_W_per_m_K": {"pure": 17.5, "1e17 per cm³": 17.3, "1e18 per cm³": 15.9, "1e19 per cm³": 12.0, "1e20 per cm³": 7.07, "1e21 per cm³": 2.78}, "defects_per_cm3_that_lower_it_by": {"a tenth": 1.2e+18, "half": 4.7e+19}, "with_1e20_defects_per_cm3": {"fall_at_300_K_percent": 60, "added_thermal_resistivity_at_300_K_m_K_per_kW": 84, "conductivity_at_300_K_with_part_of_the_scattering_W_per_m_K": {"the change of mass alone": 15.8, "the change of the bonds alone": 7.24}, "other_conductivities_W_per_m_K": {"at 200 K": {"pure": 28.4, "with_defects": 9.58}, "at 400 K": {"pure": 12.2, "with_defects": 5.59}, "at 600 K": {"pure": 7.27, "with_defects": 3.89}, "with boundaries that limit free paths to 20 nm, at 300 K": {"pure": 2.95, "with_defects": 2.22}, "with boundaries that limit free paths to 100 nm, at 300 K": {"pure": 6.41, "with_defects": 3.82}, "with boundaries that limit free paths to 1000 nm, at 300 K": {"pure": 12.5, "with_defects": 5.53}}, "below_which_half_of_the_heat_is_carried_by_relaxation_times_at_300_K": {"frequency_THz": {"pure": 1.0}, "free_path_nm": {"pure": 390}}, "mean_scattering_rates_of_phonons_at_300_K_per_ns": {"0.5 THz": {"by_the_defects": 1.9, "by_their_mass_alone": 0.021, "by_their_bonds_alone": 1.8, "in_the_pure_crystal": 3.7}, "1 THz": {"by_the_defects": 210, "by_their_mass_alone": 0.81, "by_their_bonds_alone": 180, "in_the_pure_crystal": 6.9}, "1.5 THz": {"by_the_defects": 65, "by_their_mass_alone": 14, "by_their_bonds_alone": 63, "in_the_pure_crystal": 51}, "2 THz": {"by_the_defects": 39, "by_their_mass_alone": 9.0, "by_their_bonds_alone": 38, "in_the_pure_crystal": 69}}}, "lowest_resonance": {"frequency_THz": 1.0}, "the_guest's_neighbours": [{"to": "4 Te", "distance_Å": 2.93, "stretching_constant_eV_per_Å2": 3.8}], "Zn's_neighbours_in_the_pure_crystal": [{"to": "4 Te", "distance_Å": 2.66, "stretching_constant_eV_per_Å2": 3.4}], "principal_stiffnesses_against_moving_that_atom_alone_eV_per_Å2": {"Sb": [6.8, 6.8, 6.8], "Zn in the pure crystal": [5.2, 5.2, 5.2]}}, "PBEsol": {"mean_conductivity_at_300_K_without_free_carriers_W_per_m_K": {"pure": 21.6, "1e17 per cm³": 21.3, "1e18 per cm³": 19.2, "1e19 per cm³": 13.5, "1e20 per cm³": 7.64, "1e21 per cm³": 3.37}, "defects_per_cm3_that_lower_it_by": {"a tenth": 8.5e+17, "half": 2.7e+19}, "with_1e20_defects_per_cm3": {"fall_at_300_K_percent": 65, "added_thermal_resistivity_at_300_K_m_K_per_kW": 85, "conductivity_at_300_K_with_part_of_the_scattering_W_per_m_K": {"the change of mass alone": 18.8, "the change of the bonds alone": 7.91}, "other_conductivities_W_per_m_K": {"at 200 K": {"pure": 36.4, "with_defects": 10.5}, "at 400 K": {"pure": 14.7, "with_defects": 6.03}, "at 600 K": {"pure": 8.43, "with_defects": 4.21}, "with boundaries that limit free paths to 20 nm, at 300 K": {"pure": 2.9, "with_defects": 2.22}, "with boundaries that limit free paths to 100 nm, at 300 K": {"pure": 6.35, "with_defects": 3.84}, "with boundaries that limit free paths to 1000 nm, at 300 K": {"pure": 13.5, "with_defects": 5.71}}, "below_which_half_of_the_heat_is_carried_by_relaxation_times_at_300_K": {"frequency_THz": {"pure": 0.91}, "free_path_nm": {"pure": 560}}, "mean_scattering_rates_of_phonons_at_300_K_per_ns": {"0.5 THz": {"by_the_defects": 1.3, "by_their_mass_alone": 0.022, "by_their_bonds_alone": 1.2, "in_the_pure_crystal": 3.5}, "1 THz": {"by_the_defects": 170, "by_their_mass_alone": 1.0, "by_their_bonds_alone": 150, "in_the_pure_crystal": 6.1}, "1.5 THz": {"by_the_defects": 53, "by_their_mass_alone": 13, "by_their_bonds_alone": 51, "in_the_pure_crystal": 62}, "2 THz": {"by_the_defects": 39, "by_their_mass_alone": 7.8, "by_their_bonds_alone": 36, "in_the_pure_crystal": 83}}}, "lowest_resonance": {"frequency_THz": 0.98}, "the_guest's_neighbours": [{"to": "4 Te", "distance_Å": 2.94, "stretching_constant_eV_per_Å2": 3.8}], "Zn's_neighbours_in_the_pure_crystal": [{"to": "4 Te", "distance_Å": 2.63, "stretching_constant_eV_per_Å2": 3.7}], "principal_stiffnesses_against_moving_that_atom_alone_eV_per_Å2": {"Sb": [6.5, 6.5, 6.5], "Zn in the pure crystal": [5.5, 5.5, 5.5]}}}, "agreement": "At 300 K, 1e20 of these defects per cm³ lower the mean conductivity by 59% in r²SCAN, 60% in HSE06 and 65% in PBEsol. So the methods agree closely on the added resistivity, whose largest value is 1.09 times the smallest. Beside that of the Zn that it replaces, the guest's mean stiffness is 24% higher in r²SCAN, 32% higher in HSE06 and 19% higher in PBEsol. In every method the change of the bonds alone scatters more than that of mass. The lowest resonance is at 1.0 THz in r²SCAN, 1.0 THz in HSE06 and 0.98 THz in PBEsol.", "structure": {"host": {"cell_in_Å": {"r²SCAN": {"a": 6.114}, "HSE06": {"a": 6.138}, "PBEsol": {"a": 6.071}}, "sites_in_r²SCAN": [["Zn", "4a", 0.0, 0.0, 0.0], ["Te", "4c", 0.25, 0.25, 0.25]], "starting_structure": "a measured one from the Crystallography Open Database"}, "the_guest's_place_in_r²SCAN_as_fractions_of_the_cell": [0.0, 0.0, 0.0], "nearby_atoms_in_r²SCAN_in_Å_from_the_guest_with_x_along_a_and_y_in_the_plane_of_a_and_b": [["Sb", 0.0, 0.0, 0.0], ["Te", 1.71, 1.71, 1.71], ["Te", -1.71, -1.71, 1.71], ["Te", -1.71, 1.71, -1.71], ["Te", 1.71, -1.71, -1.71], ["Zn", 3.14, 3.14, -0.04], ["Zn", -3.14, -3.14, -0.04], ["Zn", -3.14, -0.04, -3.14], ["Zn", 0.04, 3.14, -3.14], ["Zn", 3.14, -0.04, 3.14], ["Zn", 0.04, -3.14, 3.14], ["Zn", 3.14, -3.14, 0.04], ["Zn", -0.04, -3.14, -3.14], ["Zn", 3.14, 0.04, -3.14], ["Zn", -3.14, 3.14, 0.04], ["Zn", -3.14, 0.04, 3.14], ["Zn", -0.04, 3.14, 3.14]]}, "notes": {"on all the methods": ["These values are for this defect alone, spread at random, with no clusters or precipitates. The higher concentrations may be far more than the crystal can dissolve.", "A charged defect comes with free carriers or with other defects that balance its charge, and their own scattering is left out, as is any heat that carriers conduct. For a shallow dopant, the free carriers can scatter more than the dopant does.", "The charge's pull on the ions is included only within the supercell. In 16 tests in r²SCAN, carrying it on to 11 Å by Coulomb's law typically raised the added resistivity by about 10% (from −4 to +21%), so it's probably a little low here, unless other charges screen that pull. The rates at the lowest frequencies typically rose by half, and at most nearly threefold, while some others fell. In 56 more tests it moved the lowest resonance by over 10% in about a tenth, and at most by a factor of two.", "Spin–orbit coupling is left out.", "In r²SCAN, the added resistivity at 1e20 per cm³ changes by 1.1% without the finest mesh of wavevectors, by relaxation times, and by 4.4% if the second neighbours' own force constants come from the strain alone.", "In the small supercell, one k-point leaves a force of up to 0.13 eV/Å in r²SCAN on the structure that was relaxed with several. So the defect feels its periodic images strongly there, and the other methods' differences from r²SCAN are less sure.", "The pure crystal's own force constants and scattering rates were calculated once beforehand, in 942 core-hours, which the runs below leave out.", "VASP prints its BRMIX warning once in a charged cell's first, rough run, since that starts from neutral atoms' density. That one is harmless."], "on r²SCAN": ["Left free, it lost some of the symmetry of r²SCAN's structure in the small supercell, but gained under 1 meV by that. The single k-point lacks that symmetry too and is the likely cause, so it was relaxed again with the symmetry held, and that is the structure used."], "on HSE06": ["Left free, it lost some of the symmetry of r²SCAN's structure in the small supercell, but gained under 1 meV by that. The single k-point lacks that symmetry too and is the likely cause, so it was relaxed again with the symmetry held, and that is the structure used."], "on PBEsol": ["Left free, it lost some of the symmetry of r²SCAN's structure in the small supercell, but gained under 1 meV by that. The single k-point lacks that symmetry too and is the likely cause, so it was relaxed again with the symmetry held, and that is the structure used."]}, "run_times": ["r²SCAN relaxation in VASP, 7 runs (64 to 216 atoms): 1,287 to 7,672 s each on 32 vCPUs (AMD EPYC).", "r²SCAN relaxation in VASP (64 atoms): 229 s on 16 vCPUs (AMD EPYC).", "r²SCAN force constants in VASP, 2 runs (64 atoms): 1,104 to 1,309 s each on 16 vCPUs (AMD EPYC, Intel Xeon).", "the change in the force constants, and the supercell's stability, 8 runs: 2 to 3 s each on 4 vCPUs (AMD EPYC, Intel Xeon).", "r²SCAN force constants in VASP, 2 runs (216 atoms): 7,607 to 9,210 s each on 32 vCPUs (AMD EPYC, Intel Xeon).", "the T-matrix, and the Boltzmann equation in phono3py, 3 runs: 277 to 322 s each on 16 vCPUs (Intel Xeon).", "the scattering's phase shifts, for any resonances, 3 runs: 80 to 96 s each on 16 vCPUs (AMD EPYC, Intel Xeon).", "HSE06 relaxation in VASP, 2 runs (64 atoms): 1,057 to 1,325 s each on 32 vCPUs (AMD EPYC).", "HSE06 force constants in VASP, 2 runs (64 atoms): 1,985 to 2,219 s each on 32 vCPUs (AMD EPYC, Intel Xeon).", "PBEsol relaxation in VASP, 2 runs (64 atoms): 161 to 303 s each on 16 vCPUs (AMD EPYC).", "PBEsol force constants in VASP (64 atoms): 836 s on 16 vCPUs (AMD EPYC)."]}